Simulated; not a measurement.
{"formula": "MnGeO", "space_group": "Pmn2_1", "property": "orbital make-up of the electronic states", "method": {"name": "r²SCAN, with Löwdin's projections of the states", "program": "our DFT code", "known_error": "In our tests on 61 crystals, our DFT code and VASP agreed within 0.05 eV on a centre and 1 point on a share nine times in ten, but another choice of orbitals often changes a share by 10 to 60% of itself, and typically moves a centre by 0.1 eV, or by 0.3 for an early metal's d and 0.7 for a metal's p."}, "notes": ["Our DFT code projects the states on free atoms' orbitals, made orthogonal by Löwdin's method, and our own script averages over energy, so counts and shares are approximate.", "A shell's centre is the mean energy of the middle 80% of its filled states, over all its element's atoms, and its marks are the means around their 10% and 90% points. Its count includes its share of the bonds, so a formally empty shell has one too.", "What a shell has below the lowest energy that is counted, as in the 2s bands of N, O and F, is left out, so its count can be short.", "Energies are from the Fermi level, and states are counted down to −12 eV, or −17 for Ge 4s. A shell may have gaps between its marks, so its centre is a mean and needn't be a level. Weight in a distant band can pull a mark far out, and the centre too.", "Densities of states are of both spins, and are converged to about 5%, except beside narrow peaks and in dips. Those at the Fermi level are averaged over about 0.1 eV, so beside a steep edge they take in its tail.", "The rest of the states lies in shells that aren't named, such as most elements' outer s, or in no orbital, as between the atoms. Most metals' empty p shells aren't projected on, so their neighbours' counts and shares take in part of that weight.", "The remaining notes are on the crystal's structure and ground state.", "Without a U, r²SCAN can turn an insulating oxide or halide with moments into a metal.", "r²SCAN can give a metal moments that are too large, or that the real one lacks, and can choose the wrong order.", "r²SCAN's large moments on Mn made several metals' volumes over 5% too large in our tests."], "caution": "The crystal's structure or ground state is in some doubt; see the notes after the results.", "structure": {"cell": {"a": 3.049, "b": 5.773, "c": 4.716}, "sites": [["Mn", "2a", 0, 0.1835, 0], ["Ge", "2a", 0, 0.6395, 0.0966], ["O", "2a", 0, 0.8648, 0.7953]], "relaxed_in": "r²SCAN", "starting_structure": "a calculated one from the Alexandria database"}, "values": {"filled_shells": {"Mn 3d": {"electrons_per_atom": 5.3, "centre_eV": -3.14, "lower_mark_eV": -5.8, "upper_mark_eV": -1.2}, "Ge 4s": {"electrons_per_atom": 1.5, "centre_eV": -7.89, "lower_mark_eV": -10.6, "upper_mark_eV": -2.4}, "Ge 4p": {"electrons_per_atom": 2.4, "centre_eV": -3.48, "lower_mark_eV": -7.9, "upper_mark_eV": -0.8}, "O 2p": {"electrons_per_atom": 5.1, "centre_eV": -5.5, "lower_mark_eV": -7.8, "upper_mark_eV": -2.3}}, "states_at_the_fermi_level_per_eV_per_atom": 0.19, "mean_states_per_eV_per_atom_in_ranges_from_the_fermi_level": {"−1.5 to 0 eV": 0.4, "−0.3 to 0 eV": 0.26, "0 to 0.3 eV": 0.17, "0 to 1.5 eV": 0.3}, "shares_at_the_fermi_level_percent": {"Ge 4p": 37, "Mn 3d": 32, "O 2p": 14, "Ge 4s": 10, "the rest": 7}, "states_at_the_fermi_level_per_eV_per_atom_of_its_element": {"Mn 3d": 0.19, "Ge 4s": 0.059, "Ge 4p": 0.22, "O 2p": 0.081}}, "ground_state": {"method": "r²SCAN", "program": "our DFT code", "energy_above_hull_meV_per_atom": 278, "magnetic_order": "ferromagnetic", "kind_of_order_is_decided_in_this_method": false}, "notes_on_the_results": {"notes": ["Within 1.5 eV of the Fermi level the density of states, per eV and atom and averaged over about 0.1 eV, is highest (0.76) at −1.35 eV. Within 1.5 eV of the Fermi level it is lowest (0.15) at +0.30 eV.", "The remaining notes are on the crystal's structure and ground state.", "The crystal's relaxation began in space group Cmc2_1 with 6 atoms in the primitive cell, and didn't keep that symmetry.", "The magnetic order is undecided, since an order that lay near or below parallel spins in rougher runs has no final run on this structure."]}, "run_times": {"this_property": ["Our DFT code, r²SCAN single point with density of states (12 atoms, 294 k-points, 2,028-point k-mesh for the density of states, spin-polarised): 7.3 min on 16 vCPUs (Intel Xeon)."]}}